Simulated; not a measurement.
{"formula": "ScMgPt2", "space_group": "Fm-3m", "property": "plasma frequency and Fermi velocity", "method": {"name": "r²SCAN", "program": "The DFT code and BoltzTraP2 26.3.1", "known_error": "In our tests on 28 metals, its plasma frequencies missed the measured ones by 13% in the median and were mostly too high, most of all in the magnets Fe and FeSn, at 1.7 and 2.6 times the measured."}, "notes": ["BoltzTraP2 interpolated the bands from 256 irreducible k-points. The sums over the Fermi surface are at 300 K, without spin–orbit coupling. The plasma frequency is Drude's, unscreened. All electrons are taken to have one mean free path λ, which isn't calculated. Correlations that make electrons heavier are left out."], "structure": {"cell": {"a": 6.435}, "sites": [["Sc", "4a", 0, 0, 0], ["Mg", "4b", 0.5, 0.5, 0.5], ["Pt", "8c", 0.25, 0.25, 0.25]], "relaxed_in": "r²SCAN", "starting_structure": "a calculated one from the Open Quantum Materials Database"}, "values": {"plasma_frequency_eV": 7.65, "rms_fermi_velocity_1e5_m_per_s": 9.02, "resistivity_times_mean_free_path_1e-16_ohm_m2": 7.89}, "ground_state": {"method": "r²SCAN", "program": "dft", "energy_above_hull_meV_per_atom": 13, "magnetic_order": "none"}, "notes_on_the_results": {"notes": ["On their own k-mesh, these sums have 0.46 states per eV and atom at the Fermi level.", "The remaining notes are on the crystal's structure and ground state.", "The crystal lies 13 meV per atom above another structure of this formula, one from OQMD in space group P4/mmm."]}, "run_times": {"this_property": ["r²SCAN single point with band energies, 5 runs (4 atoms, 9×9×9 k-mesh): from 6 s (bands at 47 k-points) to 11 s (bands at 320 k-points) on 4 vCPUs (AMD EPYC), summing to 43 s.", "BoltzTraP2, band interpolation and Boltzmann transport, 3 runs (4 atoms, 4 bands): from 8 s (120 irreducible k-points) to 11 s (256 irreducible k-points) on 4 vCPUs (AMD EPYC), summing to 28 s.", "Together these used 4.7 vCPU-minutes."]}}